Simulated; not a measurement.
{"formula": "K3Y3ZrS8", "space_group": "R-3m", "property": "electric field gradients and quadrupole couplings", "method": {"name": "r²SCAN+rVV10", "program": "dft", "known_error": "In our tests on 74 crystals, 83 quadrupole couplings of various elements lay typically 10% from the measured ones, and within 25% four times in five, though small ones can be far off."}, "notes": ["The gradients are for atoms at rest. Vzz is the tensor's principal value of largest size. A coupling is the size of eQVzz/h, for the isotope's tabulated quadrupole moment Q (Stone, IAEA, INDC(NDS)-0833, 2021). A site's number counts its element's sites in the structure's order.", "The remaining notes are on the crystal's structure and ground state.", "The gap in r²SCAN+rVV10 is typically 20 to 30% too narrow, by our tests."], "structure": {"cell": {"a": 7.884, "c": 22.132}, "sites": [["K", "9d", 0.5, 0, 0.5], ["Y", "9e", 0.5, 0, 0], ["Zr", "3a", 0, 0, 0], ["S", "6c", 0, 0, 0.2655], ["S", "18h", 0.1585, 0.8415, 0.0653]], "relaxed_in": "r²SCAN+rVV10", "starting_structure": "a calculated one from the Alexandria database"}, "values": {"sites": {"K": {"Vzz_1e21_V_per_m2": -2.01, "asymmetry": 0.26, "Vzz_axis": "along c", "isotope": "39K", "quadrupole_coupling_size_MHz": 2.93, "highest_NQR_line_MHz": 1.48}, "Y": {"Vzz_1e21_V_per_m2": 2.54, "asymmetry": 0.17}, "Zr": {"Vzz_1e21_V_per_m2": 1.09, "asymmetry": 0.0, "isotope": "91Zr", "quadrupole_coupling_size_MHz": 4.65, "highest_NQR_line_MHz": 1.39}, "S1": {"Vzz_1e21_V_per_m2": 0.77, "asymmetry": 0.0, "isotope": "33S", "quadrupole_coupling_size_MHz": 1.29, "highest_NQR_line_MHz": 0.646}, "S2": {"Vzz_1e21_V_per_m2": 1.43, "asymmetry": 0.28, "isotope": "33S", "quadrupole_coupling_size_MHz": 2.41, "highest_NQR_line_MHz": 1.22}}}, "ground_state": {"method": "r²SCAN+rVV10", "program": "dft", "energy_above_hull_meV_per_atom": 0, "magnetic_order": "none"}, "run_times": {"this_property": ["r²SCAN+rVV10 single point with electric field gradients (15 atoms, 100 k-points): 29 s on 4 vCPUs (AMD EPYC)."]}}